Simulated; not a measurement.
{"material": "amorphous B₂Ti₂O₇ on 4H-SiC", "family": "amorphous insulators on GaN and silicon carbide", "design": {"channel": "4H-SiC", "host": "B", "guest": "Ti", "share": 0.5, "nitrogen": 0}, "what": "one periodic stack of amorphous B₂Ti₂O₇ and 4H-SiC(0001), with two interfaces", "formula": "Ti20B20C120H24O82Si120", "method": "Quenched from the melt with the learned potential PET-MAD, and partly relaxed in r²SCAN with the channel's inner planes held. The barriers use this stack's line-up, HSE06 edges for the channel, and dielectric-dependent PBE0 edges for the vibrating glass. The channel is two mirrored halves, whose backs are capped with hydrogen and face each other across a gap.", "check_against_measurements": {"summary": "Barriers for holes were compared with 18 photoemission values from three groups, mostly of simple oxides on GaN. A change of insulator within one group's values was 0.63 eV off, against 1.03 eV for predicting no change, but among the metal oxides alone it was hardly better than predicting no change. Barriers for electrons failed the same check (1.6 eV off, no better than no change), and oxynitrides, the interface's own dipole and the other properties are unchecked.", "properties": {"barrier for holes": {"bar": "missed, with an error in a change of 0.63 eV, where 0.5 was allowed and predicting no change gives 1.03", "least_change_taken_as_resolved": "0.65 eV"}}, "failed": {"barrier for electrons": "an error in a change of 1.63 eV, against a bar of 0.50 and 1.60 for predicting no change"}}, "known_limit": "Against 12 measured cases on GaN and SiC, ten of this method's conduction edges were within about 0.8 eV, as often high as low. MgO's was about 3 eV too low, and that of an oxide of Al and Ti 1.5 eV too high. So a change in the barrier for electrons between insulators was no better than predicting none.", "caveats": ["By our own rule, a cell is partly crystallised if its cations' strongest Bragg peak is over half a perfect crystal's. Glassy ones have 0.15 to 0.4 of it, and some lie between.", "The hybrid's gaps of these glasses can miss those of real films by about 2 eV either way. Silica's is 9.9 eV against a measured 8.9 (Afanas'ev and Stesmans, 2000), and MgO's barriers on GaN are 2.3 eV for holes and 0.1 for electrons, against a measured 1.2 and 2.8 (Supardan and colleagues, 2019)."], "quench_ps": 13.8, "partly_crystallised": false, "strongest_bragg_peak_of_the_cations": 0.234, "barriers_ev": {"electrons": 0.21, "holes": 2.825}, "r2scan_gap_at_one_k_point_ev": 1.911, "largest_force_left_ev_angstrom": 0.339, "structure_from_learned_potential": {"lattice_angstrom": [[9.228, 5.328, 0.0], [-9.228, 5.328, 0.0], [0.0, 0.0, 45.083]], "sites_fractional": [["Si", 0.0037, 0.5112, 0.6075], ["Si", 0.1688, 0.8379, 0.6067], ["Si", 0.9983, 0.0035, 0.6076], ["Si", 0.165, 0.3364, 0.6079], ["Si", 0.3329, 0.6714, 0.6091], ["Si", 0.3267, 0.1613, 0.6059], ["Si", 0.4958, 0.4987, 0.6092], ["Si", 0.6712, 0.8381, 0.609], ["Si", 0.5045, 0.0044, 0.6071], ["Si", 0.6716, 0.3384, 0.609], ["Si", 0.831, 0.6678, 0.6073], ["Si", 0.8357, 0.1685, 0.6088], ["C", 0.1699, 0.6728, 0.5932], ["C", 0.3361, 0.0009, 0.5925], ["C", 0.1652, 0.17, 0.5933], ["C", 0.3327, 0.5035, 0.5947], ["C", 0.5022, 0.8358, 0.595], ["C", 0.4992, 0.3324, 0.5956], ["C", 0.663, 0.6666, 0.5948], ["C", 0.8336, 0.0027, 0.593], ["C", 0.6699, 0.1715, 0.5944], ["C", 0.8336, 0.5026, 0.5934], ["C", 0.0002, 0.8359, 0.5942], ["C", 0.9999, 0.3393, 0.5947], ["Si", 0.1673, 0.6677, 0.5518], ["Si", 0.334, 0.9998, 0.5513], ["Si", 0.166, 0.1673, 0.5518], ["Si", 0.3333, 0.5009, 0.5525], ["Si", 0.5004, 0.8335, 0.5526], ["Si", 0.5003, 0.3333, 0.5526], ["Si", 0.6656, 0.6666, 0.5526], ["Si", 0.8331, 0.0004, 0.552], ["Si", 0.6676, 0.1678, 0.5524], ["Si", 0.8333, 0.5, 0.5519], ["Si", 0.9998, 0.8336, 0.5521], ["Si", 0.9997, 0.3342, 0.5525], ["C", 0.1667, 0.5, 0.5382], ["C", 0.3333, 0.8333, 0.5382], ["C", 0.1667, 1.0, 0.5382], ["C", 0.3333, 0.3333, 0.5382], ["C", 0.5, 0.6667, 0.5382], ["C", 0.5, 0.1667, 0.5382], ["C", 0.6667, 0.5, 0.5382], ["C", 0.8333, 0.8333, 0.5382], ["C", 0.6667, 1.0, 0.5382], ["C", 0.8333, 0.3333, 0.5382], ["C", 0.0, 0.6667, 0.5382], ["C", 0.0, 0.1667, 0.5382], ["Si", 0.1667, 0.5, 0.4962], ["Si", 0.3333, 0.8333, 0.4962], ["Si", 0.1667, 1.0, 0.4962], ["Si", 0.3333, 0.3333, 0.4962], ["Si", 0.5, 0.6667, 0.4962], ["Si", 0.5, 0.1667, 0.4962], ["Si", 0.6667, 0.5, 0.4962], ["Si", 0.8333, 0.8333, 0.4962], ["Si", 0.6667, 1.0, 0.4962], ["Si", 0.8333, 0.3333, 0.4962], ["Si", 0.0, 0.6667, 0.4962], ["Si", 0.0, 0.1667, 0.4962], ["C", 0.1667, 0.6667, 0.4822], ["C", 0.3333, 0.0, 0.4822], ["C", 0.1667, 0.1667, 0.4822], ["C", 0.3333, 0.5, 0.4822], ["C", 0.5, 0.8333, 0.4822], ["C", 0.5, 0.3333, 0.4822], ["C", 0.6667, 0.6667, 0.4822], ["C", 0.8333, 0.0, 0.4822], ["C", 0.6667, 0.1667, 0.4822], ["C", 0.8333, 0.5, 0.4822], ["C", 0.0, 0.8333, 0.4822], ["C", 0.0, 0.3333, 0.4822], ["Si", 0.1667, 0.6667, 0.4403], ["Si", 0.3333, 0.0, 0.4403], ["Si", 0.1667, 0.1667, 0.4403], ["Si", 0.3333, 0.5, 0.4403], ["Si", 0.5, 0.8333, 0.4403], ["Si", 0.5, 0.3333, 0.4403], ["Si", 0.6667, 0.6667, 0.4403], ["Si", 0.8333, 0.0, 0.4403], ["Si", 0.6667, 0.1667, 0.4403], ["Si", 0.8333, 0.5, 0.4403], ["Si", 0.0, 0.8333, 0.4403], ["Si", 0.0, 0.3333, 0.4403], ["C", 1.0, 0.5, 0.4265], ["C", 0.1667, 0.8333, 0.4265], ["C", 0.0, 0.0, 0.4265], ["C", 0.1667, 0.3333, 0.4265], ["C", 0.3333, 0.6667, 0.4265], ["C", 0.3333, 0.1667, 0.4265], ["C", 0.5, 0.5, 0.4265], ["C", 0.6667, 0.8333, 0.4265], ["C", 0.5, 1.0, 0.4265], ["C", 0.6667, 0.3333, 0.4265], ["C", 0.8333, 0.6667, 0.4265], ["C", 0.8333, 0.1667, 0.4265], ["Si", 1.0, 0.5, 0.3845], ["Si", 0.1667, 0.8333, 0.3845], ["Si", 0.0, 0.0, 0.3845], ["Si", 0.1667, 0.3333, 0.3845], ["Si", 0.3333, 0.6667, 0.3845], ["Si", 0.3333, 0.1667, 0.3845], ["Si", 0.5, 0.5, 0.3845], ["Si", 0.6667, 0.8333, 0.3845], ["Si", 0.5, 1.0, 0.3845], ["Si", 0.6667, 0.3333, 0.3845], ["Si", 0.8333, 0.6667, 0.3845], ["Si", 0.8333, 0.1667, 0.3845], ["C", 0.1667, 0.6667, 0.3705], ["C", 0.3333, 0.0, 0.3705], ["C", 0.1667, 0.1667, 0.3705], ["C", 0.3333, 0.5, 0.3705], ["C", 0.5, 0.8333, 0.3705], ["C", 0.5, 0.3333, 0.3705], ["C", 0.6667, 0.6667, 0.3705], ["C", 0.8333, 0.0, 0.3705], ["C", 0.6667, 0.1667, 0.3705], ["C", 0.8333, 0.5, 0.3705], ["C", 0.0, 0.8333, 0.3705], ["C", 0.0, 0.3333, 0.3705], ["H", 0.1667, 0.6667, 0.3467], ["H", 0.3333, 0.0, 0.3467], ["H", 0.1667, 0.1667, 0.3467], ["H", 0.3333, 0.5, 0.3467], ["H", 0.5, 0.8333, 0.3467], ["H", 0.5, 0.3333, 0.3467], ["H", 0.6667, 0.6667, 0.3467], ["H", 0.8333, 0.0, 0.3467], ["H", 0.6667, 0.1667, 0.3467], ["H", 0.8333, 0.5, 0.3467], ["H", 0.0, 0.8333, 0.3467], ["H", 0.0, 0.3333, 0.3467], ["Si", 0.0006, 0.4959, 0.9992], ["Si", 0.1678, 0.8346, 0.0008], ["Si", 0.0037, 0.0005, 0.9994], ["Si", 0.1614, 0.3343, 0.9998], ["Si", 0.3326, 0.6707, 0.9982], ["Si", 0.331, 0.1673, 0.0013], ["Si", 0.4991, 0.5036, 0.9993], ["Si", 0.6705, 0.841, 0.0004], ["Si", 0.4981, 0.0021, 0.0002], ["Si", 0.6618, 0.3323, 0.9994], ["Si", 0.8296, 0.666, 0.9979], ["Si", 0.83, 0.1627, 0.0019], ["C", 0.165, 0.6659, 0.0134], ["C", 0.3324, 0.0007, 0.015], ["C", 0.1655, 0.1692, 0.0137], ["C", 0.3313, 0.5022, 0.0125], ["C", 0.4999, 0.8354, 0.0132], ["C", 0.4983, 0.3363, 0.014], ["C", 0.6663, 0.67, 0.0132], ["C", 0.8375, 0.0007, 0.0149], ["C", 0.6648, 0.1675, 0.0142], ["C", 0.8328, 0.4998, 0.0118], ["C", 0.9981, 0.8313, 0.0131], ["C", 0.996, 0.3312, 0.0148], ["Si", 0.1664, 0.6663, 0.0555], ["Si", 0.3333, 1.0, 0.0563], ["Si", 0.1661, 0.1672, 0.0557], ["Si", 0.3331, 0.5006, 0.0551], ["Si", 0.4997, 0.8334, 0.0555], ["Si", 0.4998, 0.3341, 0.0558], ["Si", 0.6668, 0.6674, 0.0554], ["Si", 0.8345, 0.9999, 0.0562], ["Si", 0.6661, 0.167, 0.056], ["Si", 0.8334, 0.5001, 0.0549], ["Si", 0.9992, 0.8326, 0.0554], ["Si", 0.9993, 0.333, 0.0562], ["C", 0.1667, 0.5, 0.0697], ["C", 0.3333, 0.8333, 0.0697], ["C", 0.1667, 1.0, 0.0697], ["C", 0.3333, 0.3333, 0.0697], ["C", 0.5, 0.6667, 0.0697], ["C", 0.5, 0.1667, 0.0697], ["C", 0.6667, 0.5, 0.0697], ["C", 0.8333, 0.8333, 0.0697], ["C", 0.6667, 1.0, 0.0697], ["C", 0.8333, 0.3333, 0.0697], ["C", 0.0, 0.6667, 0.0697], ["C", 0.0, 0.1667, 0.0697], ["Si", 0.1667, 0.5, 0.1117], ["Si", 0.3333, 0.8333, 0.1117], ["Si", 0.1667, 1.0, 0.1117], ["Si", 0.3333, 0.3333, 0.1117], ["Si", 0.5, 0.6667, 0.1117], ["Si", 0.5, 0.1667, 0.1117], ["Si", 0.6667, 0.5, 0.1117], ["Si", 0.8333, 0.8333, 0.1117], ["Si", 0.6667, 1.0, 0.1117], ["Si", 0.8333, 0.3333, 0.1117], ["Si", 0.0, 0.6667, 0.1117], ["Si", 0.0, 0.1667, 0.1117], ["C", 0.1667, 0.6667, 0.1257], ["C", 0.3333, 0.0, 0.1257], ["C", 0.1667, 0.1667, 0.1257], ["C", 0.3333, 0.5, 0.1257], ["C", 0.5, 0.8333, 0.1257], ["C", 0.5, 0.3333, 0.1257], ["C", 0.6667, 0.6667, 0.1257], ["C", 0.8333, 0.0, 0.1257], ["C", 0.6667, 0.1667, 0.1257], ["C", 0.8333, 0.5, 0.1257], ["C", 0.0, 0.8333, 0.1257], ["C", 0.0, 0.3333, 0.1257], ["Si", 0.1667, 0.6667, 0.1676], ["Si", 0.3333, 0.0, 0.1676], ["Si", 0.1667, 0.1667, 0.1676], ["Si", 0.3333, 0.5, 0.1676], ["Si", 0.5, 0.8333, 0.1676], ["Si", 0.5, 0.3333, 0.1676], ["Si", 0.6667, 0.6667, 0.1676], ["Si", 0.8333, 0.0, 0.1676], ["Si", 0.6667, 0.1667, 0.1676], ["Si", 0.8333, 0.5, 0.1676], ["Si", 0.0, 0.8333, 0.1676], ["Si", 0.0, 0.3333, 0.1676], ["C", 1.0, 0.5, 0.1814], ["C", 0.1667, 0.8333, 0.1814], ["C", 0.0, 0.0, 0.1814], ["C", 0.1667, 0.3333, 0.1814], ["C", 0.3333, 0.6667, 0.1814], ["C", 0.3333, 0.1667, 0.1814], ["C", 0.5, 0.5, 0.1814], ["C", 0.6667, 0.8333, 0.1814], ["C", 0.5, 1.0, 0.1814], ["C", 0.6667, 0.3333, 0.1814], ["C", 0.8333, 0.6667, 0.1814], ["C", 0.8333, 0.1667, 0.1814], ["Si", 1.0, 0.5, 0.2234], ["Si", 0.1667, 0.8333, 0.2234], ["Si", 0.0, 0.0, 0.2234], ["Si", 0.1667, 0.3333, 0.2234], ["Si", 0.3333, 0.6667, 0.2234], ["Si", 0.3333, 0.1667, 0.2234], ["Si", 0.5, 0.5, 0.2234], ["Si", 0.6667, 0.8333, 0.2234], ["Si", 0.5, 1.0, 0.2234], ["Si", 0.6667, 0.3333, 0.2234], ["Si", 0.8333, 0.6667, 0.2234], ["Si", 0.8333, 0.1667, 0.2234], ["C", 0.1667, 0.6667, 0.2374], ["C", 0.3333, 0.0, 0.2374], ["C", 0.1667, 0.1667, 0.2374], ["C", 0.3333, 0.5, 0.2374], ["C", 0.5, 0.8333, 0.2374], ["C", 0.5, 0.3333, 0.2374], ["C", 0.6667, 0.6667, 0.2374], ["C", 0.8333, 0.0, 0.2374], ["C", 0.6667, 0.1667, 0.2374], ["C", 0.8333, 0.5, 0.2374], ["C", 0.0, 0.8333, 0.2374], ["C", 0.0, 0.3333, 0.2374], ["H", 0.1667, 0.6667, 0.2611], ["H", 0.3333, 0.0, 0.2611], ["H", 0.1667, 0.1667, 0.2611], ["H", 0.3333, 0.5, 0.2611], ["H", 0.5, 0.8333, 0.2611], ["H", 0.5, 0.3333, 0.2611], ["H", 0.6667, 0.6667, 0.2611], ["H", 0.8333, 0.0, 0.2611], ["H", 0.6667, 0.1667, 0.2611], ["H", 0.8333, 0.5, 0.2611], ["H", 0.0, 0.8333, 0.2611], ["H", 0.0, 0.3333, 0.2611], ["O", 0.838, 0.1563, 0.6446], ["O", 0.2551, 0.2579, 0.7657], ["O", 0.4486, 0.555, 0.7499], ["B", 0.1719, 0.3089, 0.6727], ["O", 0.5729, 0.4516, 0.9049], ["O", 0.8529, 0.2667, 0.8722], ["Ti", 0.8806, 0.5703, 0.6708], ["B", 0.9643, 0.7427, 0.9044], ["O", 0.2684, 0.8217, 0.8194], ["Ti", 0.8422, 0.003, 0.6663], ["Ti", 0.1926, 0.6433, 0.677], ["O", 0.8105, 0.6573, 0.9615], ["B", 0.2358, 0.9301, 0.8275], ["B", 0.9519, 0.5693, 0.846], ["O", 0.1376, 0.3361, 0.9639], ["O", 0.8697, 0.8349, 0.8147], ["O", 0.0947, 0.7693, 0.9149], ["B", 0.7642, 0.0108, 0.9506], ["Ti", 0.7917, 0.9472, 0.7347], ["Ti", 0.4135, 0.148, 0.8787], ["O", 0.1554, 0.334, 0.6436], ["O", 0.5902, 0.7731, 0.8042], ["O", 0.9604, 0.8737, 0.9053], ["B", 0.0502, 0.3782, 0.9492], ["O", 0.9654, 0.7016, 0.8378], ["B", 0.4084, 0.4274, 0.8179], ["O", 0.1795, 0.8445, 0.9641], ["O", 0.8108, 0.4514, 0.8437], ["O", 0.6927, 0.853, 0.6449], ["O", 0.3275, 0.6845, 0.9622], ["O", 0.0569, 0.2585, 0.692], ["Ti", 0.1371, 0.9556, 0.9376], ["O", 0.0016, 0.5063, 0.6933], ["B", 0.0105, 0.5435, 0.7662], ["O", 0.6585, 0.7281, 0.9106], ["O", 0.8239, 0.656, 0.643], ["O", 0.5642, 0.3032, 0.8562], ["O", 0.3595, 0.0201, 0.6799], ["O", 0.7207, 0.6473, 0.8484], ["O", 0.7864, 0.9529, 0.8576], ["O", 0.2406, 0.5416, 0.7012], ["O", 0.5153, 0.0166, 0.6435], ["O", 0.6142, 0.1736, 0.6857], ["O", 0.6344, 0.318, 0.9634], ["O", 0.3023, 0.3361, 0.683], ["Ti", 0.0529, 0.4077, 0.8842], ["Ti", 0.7136, 0.2349, 0.8488], ["B", 0.7487, 0.1434, 0.785], ["O", 0.7346, 0.4358, 0.6955], ["O", 0.8506, 0.6112, 0.8977], ["O", 0.4989, 0.3135, 0.6772], ["Ti", 0.737, 0.3603, 0.7406], ["O", 0.8789, 0.5255, 0.7571], ["B", 0.6352, 0.3335, 0.6749], ["O", 0.3256, 0.1541, 0.9652], ["O", 0.0032, 0.1254, 0.8152], ["O", 0.2861, 0.2988, 0.8263], ["O", 0.7464, 0.1398, 0.8161], ["O", 0.5108, 0.5184, 0.9629], ["O", 0.1989, 0.7729, 0.7053], ["O", 0.3303, 0.7289, 0.7775], ["B", 0.9665, 0.8699, 0.7492], ["Ti", 0.0596, 0.4054, 0.7152], ["O", 0.0836, 0.6489, 0.7874], ["O", 0.5923, 0.8451, 0.7383], ["Ti", 0.688, 0.4946, 0.872], ["O", 0.1941, 0.5732, 0.9066], ["O", 0.4219, 0.5499, 0.8301], ["O", 0.0033, 0.3294, 0.9216], ["O", 0.4772, 0.4807, 0.6452], ["B", 0.7239, 0.1553, 0.6999], ["O", 0.0229, 0.997, 0.9631], ["Ti", 0.3949, 0.8701, 0.8629], ["O", 0.32, 0.6786, 0.645], ["Ti", 0.6516, 0.5859, 0.9346], ["O", 0.0185, 0.5544, 0.643], ["O", 0.5032, 0.4265, 0.7982], ["O", 0.7158, 0.0277, 0.6979], ["Ti", 0.4419, 0.3886, 0.7598], ["O", 0.0146, 0.476, 0.963], ["O", 0.9906, 0.0076, 0.6434], ["B", 0.4276, 0.3794, 0.6677], ["O", 0.966, 0.7297, 0.6932], ["O", 0.2975, 0.0598, 0.9159], ["O", 0.7118, 0.2306, 0.7705], ["O", 0.5586, 0.3351, 0.7417], ["O", 0.0586, 0.5527, 0.8571], ["Ti", 0.2466, 0.7221, 0.9288], ["O", 0.6906, 0.8762, 0.9643], ["B", 0.4938, 0.0619, 0.6699], ["Ti", 0.1382, 0.1179, 0.7916], ["O", 0.8183, 0.794, 0.747], ["O", 0.2944, 0.1212, 0.6414], ["O", 0.8181, 0.1394, 0.9657], ["O", 0.8209, 0.2647, 0.7174], ["O", 0.5593, 0.1913, 0.9069], ["O", 0.2032, 0.0023, 0.8077], ["O", 0.7894, 0.0499, 0.7732], ["B", 0.0791, 0.7807, 0.713], ["O", 0.0589, 0.4563, 0.755], ["O", 0.1892, 0.8619, 0.6437], ["O", 0.3824, 0.851, 0.9024], ["O", 0.0683, 0.8367, 0.7395], ["O", 0.8966, 0.9594, 0.7018], ["Ti", 0.7943, 0.8955, 0.8954], ["O", 0.2698, 0.9642, 0.8571], ["O", 0.2974, 0.2303, 0.8752], ["O", 0.4774, 0.7689, 0.8499], ["O", 0.5364, 0.0557, 0.8587], ["O", 0.1534, 0.3378, 0.8651], ["O", 0.7884, 0.0197, 0.9208], ["B", 0.2264, 0.7309, 0.7938], ["Ti", 0.8209, 0.9782, 0.8178], ["B", 0.5028, 0.6977, 0.8281], ["O", 0.6997, 0.3581, 0.6454], ["B", 0.2727, 0.9982, 0.6554], ["O", 0.4978, 0.016, 0.9637], ["Ti", 0.4919, 0.7242, 0.7664], ["B", 0.8506, 0.7257, 0.8328], ["O", 0.0165, 0.0055, 0.7617], ["Ti", 0.4863, 0.1589, 0.9433], ["B", 0.2423, 0.2885, 0.8567]]}, "structure_after_r2scan": {"lattice_angstrom": [[9.228, 5.328, 0.0], [-9.228, 5.328, 0.0], [0.0, 0.0, 45.083]], "sites_fractional": [["Si", 0.0042, 0.5067, 0.6076], ["Si", 0.1712, 0.839, 0.6064], ["Si", 0.0005, 0.002, 0.6069], ["Si", 0.1655, 0.3334, 0.6077], ["Si", 0.334, 0.6688, 0.6091], ["Si", 0.3311, 0.1613, 0.6053], ["Si", 0.494, 0.4937, 0.609], ["Si", 0.6707, 0.835, 0.6084], ["Si", 0.5051, 0.0028, 0.6082], ["Si", 0.6691, 0.3349, 0.608], ["Si", 0.8349, 0.6663, 0.6082], ["Si", 0.8347, 0.165, 0.609], ["C", 0.1703, 0.6711, 0.5938], ["C", 0.3384, 0.0001, 0.5923], ["C", 0.1675, 0.1684, 0.5933], ["C", 0.3328, 0.5012, 0.5947], ["C", 0.5024, 0.8343, 0.5953], ["C", 0.5, 0.3317, 0.5944], ["C", 0.6645, 0.6632, 0.5958], ["C", 0.8341, 0.0003, 0.5929], ["C", 0.6697, 0.1689, 0.5946], ["C", 0.8345, 0.5007, 0.5939], ["C", 0.0009, 0.8342, 0.5941], ["C", 0.9999, 0.3357, 0.5949], ["Si", 0.1676, 0.6675, 0.552], ["Si", 0.3347, 0.9997, 0.5513], ["Si", 0.1664, 0.1671, 0.5517], ["Si", 0.3332, 0.5004, 0.5525], ["Si", 0.5003, 0.8335, 0.5527], ["Si", 0.5001, 0.3331, 0.5522], ["Si", 0.666, 0.6658, 0.5528], ["Si", 0.8332, 0.0001, 0.5519], ["Si", 0.6673, 0.167, 0.5524], ["Si", 0.8336, 0.4999, 0.5521], ["Si", 0.9998, 0.8332, 0.5521], ["Si", 0.9995, 0.3335, 0.5525], ["C", 0.1667, 0.5, 0.5382], ["C", 0.3333, 0.8333, 0.5382], ["C", 0.1667, 1.0, 0.5382], ["C", 0.3333, 0.3333, 0.5382], ["C", 0.5, 0.6667, 0.5382], ["C", 0.5, 0.1667, 0.5382], ["C", 0.6667, 0.5, 0.5382], ["C", 0.8333, 0.8333, 0.5382], ["C", 0.6667, 1.0, 0.5382], ["C", 0.8333, 0.3333, 0.5382], ["C", 0.0, 0.6667, 0.5382], ["C", 0.0, 0.1667, 0.5382], ["Si", 0.1667, 0.5, 0.4962], ["Si", 0.3333, 0.8333, 0.4962], ["Si", 0.1667, 1.0, 0.4962], ["Si", 0.3333, 0.3333, 0.4962], ["Si", 0.5, 0.6667, 0.4962], ["Si", 0.5, 0.1667, 0.4962], ["Si", 0.6667, 0.5, 0.4962], ["Si", 0.8333, 0.8333, 0.4962], ["Si", 0.6667, 1.0, 0.4962], ["Si", 0.8333, 0.3333, 0.4962], ["Si", 0.0, 0.6667, 0.4962], ["Si", 0.0, 0.1667, 0.4962], ["C", 0.1667, 0.6667, 0.4822], ["C", 0.3333, 0.0, 0.4822], ["C", 0.1667, 0.1667, 0.4822], ["C", 0.3333, 0.5, 0.4822], ["C", 0.5, 0.8333, 0.4822], ["C", 0.5, 0.3333, 0.4822], ["C", 0.6667, 0.6667, 0.4822], ["C", 0.8333, 0.0, 0.4822], ["C", 0.6667, 0.1667, 0.4822], ["C", 0.8333, 0.5, 0.4822], ["C", 0.0, 0.8333, 0.4822], ["C", 0.0, 0.3333, 0.4822], ["Si", 0.1667, 0.6667, 0.4403], ["Si", 0.3333, 0.0, 0.4403], ["Si", 0.1667, 0.1667, 0.4403], ["Si", 0.3333, 0.5, 0.4403], ["Si", 0.5, 0.8333, 0.4403], ["Si", 0.5, 0.3333, 0.4403], ["Si", 0.6667, 0.6667, 0.4403], ["Si", 0.8333, 0.0, 0.4403], ["Si", 0.6667, 0.1667, 0.4403], ["Si", 0.8333, 0.5, 0.4403], ["Si", 0.0, 0.8333, 0.4403], ["Si", 0.0, 0.3333, 0.4403], ["C", 1.0, 0.5, 0.4265], ["C", 0.1667, 0.8333, 0.4265], ["C", 0.0, 0.0, 0.4265], ["C", 0.1667, 0.3333, 0.4265], ["C", 0.3333, 0.6667, 0.4265], ["C", 0.3333, 0.1667, 0.4265], ["C", 0.5, 0.5, 0.4265], ["C", 0.6667, 0.8333, 0.4265], ["C", 0.5, 1.0, 0.4265], ["C", 0.6667, 0.3333, 0.4265], ["C", 0.8333, 0.6667, 0.4265], ["C", 0.8333, 0.1667, 0.4265], ["Si", 1.0, 0.5, 0.3845], ["Si", 0.1667, 0.8333, 0.3845], ["Si", 0.0, 0.0, 0.3845], ["Si", 0.1667, 0.3333, 0.3845], ["Si", 0.3333, 0.6667, 0.3845], ["Si", 0.3333, 0.1667, 0.3845], ["Si", 0.5, 0.5, 0.3845], ["Si", 0.6667, 0.8333, 0.3845], ["Si", 0.5, 1.0, 0.3845], ["Si", 0.6667, 0.3333, 0.3845], ["Si", 0.8333, 0.6667, 0.3845], ["Si", 0.8333, 0.1667, 0.3845], ["C", 0.1667, 0.6667, 0.3705], ["C", 0.3333, 0.0, 0.3705], ["C", 0.1667, 0.1667, 0.3705], ["C", 0.3333, 0.5, 0.3705], ["C", 0.5, 0.8333, 0.3705], ["C", 0.5, 0.3333, 0.3705], ["C", 0.6667, 0.6667, 0.3705], ["C", 0.8333, 0.0, 0.3705], ["C", 0.6667, 0.1667, 0.3705], ["C", 0.8333, 0.5, 0.3705], ["C", 0.0, 0.8333, 0.3705], ["C", 0.0, 0.3333, 0.3705], ["H", 0.1667, 0.6667, 0.3467], ["H", 0.3333, 0.0, 0.3467], ["H", 0.1667, 0.1667, 0.3467], ["H", 0.3333, 0.5, 0.3467], ["H", 0.5, 0.8333, 0.3467], ["H", 0.5, 0.3333, 0.3467], ["H", 0.6667, 0.6667, 0.3467], ["H", 0.8333, 0.0, 0.3467], ["H", 0.6667, 0.1667, 0.3467], ["H", 0.8333, 0.5, 0.3467], ["H", 0.0, 0.8333, 0.3467], ["H", 0.0, 0.3333, 0.3467], ["Si", 0.0002, 0.4943, 0.9996], ["Si", 0.1669, 0.8322, 0.0018], ["Si", 0.0037, 0.9982, 0.9994], ["Si", 0.1612, 0.3326, 1.0], ["Si", 0.3324, 0.6685, 0.9986], ["Si", 0.3302, 0.1644, 0.0009], ["Si", 0.498, 0.5011, 0.9995], ["Si", 0.67, 0.8388, 0.0004], ["Si", 0.498, 0.9997, 0.0008], ["Si", 0.6615, 0.3299, 0.9997], ["Si", 0.8292, 0.6635, 0.9983], ["Si", 0.8296, 0.1603, 0.0017], ["C", 0.1649, 0.6639, 0.0136], ["C", 0.3323, 0.9993, 0.0152], ["C", 0.1656, 0.1676, 0.0135], ["C", 0.3309, 0.5001, 0.0127], ["C", 0.4999, 0.8332, 0.0133], ["C", 0.4974, 0.3339, 0.0138], ["C", 0.6657, 0.668, 0.0131], ["C", 0.8374, 0.9988, 0.0148], ["C", 0.6652, 0.1658, 0.0143], ["C", 0.8324, 0.4978, 0.0119], ["C", 0.9972, 0.8292, 0.0134], ["C", 0.9954, 0.329, 0.0148], ["Si", 0.1663, 0.6658, 0.0557], ["Si", 0.3334, 1.0, 0.0564], ["Si", 0.1662, 0.1669, 0.0557], ["Si", 0.3329, 0.5001, 0.0552], ["Si", 0.4997, 0.833, 0.0556], ["Si", 0.4993, 0.3335, 0.0557], ["Si", 0.6667, 0.6671, 0.0554], ["Si", 0.8347, 0.9997, 0.0562], ["Si", 0.6664, 0.1667, 0.056], ["Si", 0.8333, 0.4996, 0.0551], ["Si", 0.9987, 0.8322, 0.0556], ["Si", 0.9989, 0.3324, 0.0561], ["C", 0.1667, 0.5, 0.0697], ["C", 0.3333, 0.8333, 0.0697], ["C", 0.1667, 1.0, 0.0697], ["C", 0.3333, 0.3333, 0.0697], ["C", 0.5, 0.6667, 0.0697], ["C", 0.5, 0.1667, 0.0697], ["C", 0.6667, 0.5, 0.0697], ["C", 0.8333, 0.8333, 0.0697], ["C", 0.6667, 1.0, 0.0697], ["C", 0.8333, 0.3333, 0.0697], ["C", 0.0, 0.6667, 0.0697], ["C", 0.0, 0.1667, 0.0697], ["Si", 0.1667, 0.5, 0.1117], ["Si", 0.3333, 0.8333, 0.1117], ["Si", 0.1667, 1.0, 0.1117], ["Si", 0.3333, 0.3333, 0.1117], ["Si", 0.5, 0.6667, 0.1117], ["Si", 0.5, 0.1667, 0.1117], ["Si", 0.6667, 0.5, 0.1117], ["Si", 0.8333, 0.8333, 0.1117], ["Si", 0.6667, 1.0, 0.1117], ["Si", 0.8333, 0.3333, 0.1117], ["Si", 0.0, 0.6667, 0.1117], ["Si", 0.0, 0.1667, 0.1117], ["C", 0.1667, 0.6667, 0.1257], ["C", 0.3333, 0.0, 0.1257], ["C", 0.1667, 0.1667, 0.1257], ["C", 0.3333, 0.5, 0.1257], ["C", 0.5, 0.8333, 0.1257], ["C", 0.5, 0.3333, 0.1257], ["C", 0.6667, 0.6667, 0.1257], ["C", 0.8333, 0.0, 0.1257], ["C", 0.6667, 0.1667, 0.1257], ["C", 0.8333, 0.5, 0.1257], ["C", 0.0, 0.8333, 0.1257], ["C", 0.0, 0.3333, 0.1257], ["Si", 0.1667, 0.6667, 0.1676], ["Si", 0.3333, 0.0, 0.1676], ["Si", 0.1667, 0.1667, 0.1676], ["Si", 0.3333, 0.5, 0.1676], ["Si", 0.5, 0.8333, 0.1676], ["Si", 0.5, 0.3333, 0.1676], ["Si", 0.6667, 0.6667, 0.1676], ["Si", 0.8333, 0.0, 0.1676], ["Si", 0.6667, 0.1667, 0.1676], ["Si", 0.8333, 0.5, 0.1676], ["Si", 0.0, 0.8333, 0.1676], ["Si", 0.0, 0.3333, 0.1676], ["C", 1.0, 0.5, 0.1814], ["C", 0.1667, 0.8333, 0.1814], ["C", 0.0, 0.0, 0.1814], ["C", 0.1667, 0.3333, 0.1814], ["C", 0.3333, 0.6667, 0.1814], ["C", 0.3333, 0.1667, 0.1814], ["C", 0.5, 0.5, 0.1814], ["C", 0.6667, 0.8333, 0.1814], ["C", 0.5, 1.0, 0.1814], ["C", 0.6667, 0.3333, 0.1814], ["C", 0.8333, 0.6667, 0.1814], ["C", 0.8333, 0.1667, 0.1814], ["Si", 1.0, 0.5, 0.2234], ["Si", 0.1667, 0.8333, 0.2234], ["Si", 0.0, 0.0, 0.2234], ["Si", 0.1667, 0.3333, 0.2234], ["Si", 0.3333, 0.6667, 0.2234], ["Si", 0.3333, 0.1667, 0.2234], ["Si", 0.5, 0.5, 0.2234], ["Si", 0.6667, 0.8333, 0.2234], ["Si", 0.5, 1.0, 0.2234], ["Si", 0.6667, 0.3333, 0.2234], ["Si", 0.8333, 0.6667, 0.2234], ["Si", 0.8333, 0.1667, 0.2234], ["C", 0.1667, 0.6667, 0.2374], ["C", 0.3333, 0.0, 0.2374], ["C", 0.1667, 0.1667, 0.2374], ["C", 0.3333, 0.5, 0.2374], ["C", 0.5, 0.8333, 0.2374], ["C", 0.5, 0.3333, 0.2374], ["C", 0.6667, 0.6667, 0.2374], ["C", 0.8333, 0.0, 0.2374], ["C", 0.6667, 0.1667, 0.2374], ["C", 0.8333, 0.5, 0.2374], ["C", 0.0, 0.8333, 0.2374], ["C", 0.0, 0.3333, 0.2374], ["H", 0.1667, 0.6667, 0.2611], ["H", 0.3333, 0.0, 0.2611], ["H", 0.1667, 0.1667, 0.2611], ["H", 0.3333, 0.5, 0.2611], ["H", 0.5, 0.8333, 0.2611], ["H", 0.5, 0.3333, 0.2611], ["H", 0.6667, 0.6667, 0.2611], ["H", 0.8333, 0.0, 0.2611], ["H", 0.6667, 0.1667, 0.2611], ["H", 0.8333, 0.5, 0.2611], ["H", 0.0, 0.8333, 0.2611], ["H", 0.0, 0.3333, 0.2611], ["O", 0.8341, 0.1458, 0.6449], ["O", 0.2732, 0.2185, 0.7662], ["O", 0.433, 0.5335, 0.762], ["B", 0.1655, 0.28, 0.6709], ["O", 0.6012, 0.451, 0.906], ["O", 0.8639, 0.2539, 0.8719], ["Ti", 0.9256, 0.5943, 0.6718], ["B", 0.9833, 0.7322, 0.9037], ["O", 0.2873, 0.8035, 0.8198], ["Ti", 0.8433, 0.9913, 0.6649], ["Ti", 0.2227, 0.6241, 0.6803], ["O", 0.8103, 0.6525, 0.9616], ["B", 0.2482, 0.9075, 0.8272], ["B", 0.9662, 0.5517, 0.844], ["O", 0.1368, 0.3345, 0.964], ["O", 0.8874, 0.8205, 0.8127], ["O", 0.1116, 0.7601, 0.9155], ["B", 0.7712, 0.0058, 0.9505], ["Ti", 0.8186, 0.8861, 0.7292], ["Ti", 0.4258, 0.131, 0.8796], ["O", 0.1542, 0.3294, 0.6437], ["O", 0.602, 0.7347, 0.8078], ["O", 0.9727, 0.86, 0.9055], ["B", 0.0485, 0.3762, 0.9497], ["O", 0.984, 0.6839, 0.8341], ["B", 0.4207, 0.3973, 0.8221], ["O", 0.1768, 0.8403, 0.9653], ["O", 0.8241, 0.4363, 0.842], ["O", 0.6916, 0.8478, 0.6445], ["O", 0.3302, 0.6806, 0.9625], ["O", 0.0495, 0.2224, 0.6905], ["Ti", 0.1462, 0.954, 0.9392], ["O", 0.0303, 0.5042, 0.6961], ["B", 0.0434, 0.5024, 0.7684], ["O", 0.668, 0.7236, 0.91], ["O", 0.8443, 0.6586, 0.6445], ["O", 0.5812, 0.2898, 0.8577], ["O", 0.3605, 0.0172, 0.6806], ["O", 0.7463, 0.6389, 0.848], ["O", 0.8023, 0.9381, 0.8571], ["O", 0.2522, 0.4982, 0.7005], ["O", 0.5174, 0.0119, 0.6448], ["O", 0.6059, 0.1153, 0.6934], ["O", 0.6341, 0.3137, 0.9637], ["O", 0.2915, 0.2931, 0.6806], ["Ti", 0.0626, 0.3943, 0.8845], ["Ti", 0.7255, 0.2218, 0.8484], ["B", 0.7265, 0.0938, 0.7857], ["O", 0.7678, 0.4494, 0.6919], ["O", 0.8796, 0.6017, 0.8943], ["O", 0.5231, 0.3424, 0.6823], ["Ti", 0.7495, 0.3355, 0.7449], ["O", 0.905, 0.4794, 0.7636], ["B", 0.6556, 0.3765, 0.6724], ["O", 0.3233, 0.1467, 0.9645], ["O", 0.0052, 0.1032, 0.8089], ["O", 0.2905, 0.2754, 0.8288], ["O", 0.7519, 0.1213, 0.8161], ["O", 0.506, 0.5129, 0.9629], ["O", 0.2648, 0.7605, 0.71], ["O", 0.3802, 0.7636, 0.7754], ["B", 0.0011, 0.8334, 0.7475], ["Ti", 0.0632, 0.3742, 0.7142], ["O", 0.1285, 0.6106, 0.7883], ["O", 0.6237, 0.7737, 0.7344], ["Ti", 0.7082, 0.4849, 0.8721], ["O", 0.2107, 0.5615, 0.906], ["O", 0.4505, 0.5194, 0.8376], ["O", 0.0004, 0.3287, 0.922], ["O", 0.4677, 0.4636, 0.6449], ["B", 0.7334, 0.1293, 0.7036], ["O", 0.0235, 0.9914, 0.9631], ["Ti", 0.4118, 0.8543, 0.8625], ["O", 0.3283, 0.6718, 0.6454], ["Ti", 0.6512, 0.5817, 0.936], ["O", 0.0204, 0.5386, 0.6437], ["O", 0.5109, 0.3924, 0.8016], ["O", 0.7647, 0.0219, 0.7032], ["Ti", 0.4533, 0.374, 0.7634], ["O", 0.0136, 0.4739, 0.9633], ["O", 0.9985, 0.0102, 0.643], ["B", 0.4248, 0.3652, 0.6678], ["O", 0.0503, 0.7497, 0.6933], ["O", 0.3085, 0.0444, 0.9162], ["O", 0.6911, 0.1778, 0.769], ["O", 0.5947, 0.3602, 0.7446], ["O", 0.0706, 0.5346, 0.8564], ["Ti", 0.2592, 0.7124, 0.9274], ["O", 0.6919, 0.8717, 0.9641], ["B", 0.4966, 0.0456, 0.673], ["Ti", 0.1355, 0.0757, 0.7884], ["O", 0.8611, 0.7377, 0.7426], ["O", 0.3171, 0.1306, 0.6412], ["O", 0.8186, 0.1345, 0.9654], ["O", 0.8303, 0.2579, 0.7176], ["O", 0.5691, 0.1794, 0.9077], ["O", 0.2051, 0.9706, 0.8071], ["O", 0.7432, 0.9794, 0.7767], ["B", 0.1506, 0.7808, 0.7155], ["O", 0.0857, 0.416, 0.7546], ["O", 0.194, 0.8693, 0.6428], ["O", 0.3993, 0.8431, 0.902], ["O", 0.1239, 0.824, 0.7425], ["O", 0.88, 0.882, 0.6941], ["Ti", 0.8104, 0.8874, 0.8957], ["O", 0.2839, 0.9484, 0.8564], ["O", 0.3158, 0.2208, 0.8779], ["O", 0.4893, 0.7449, 0.8517], ["O", 0.5511, 0.0406, 0.8596], ["O", 0.1549, 0.3086, 0.8678], ["O", 0.8069, 0.0134, 0.9211], ["B", 0.264, 0.7226, 0.7929], ["Ti", 0.824, 0.9527, 0.8167], ["B", 0.5186, 0.6655, 0.8323], ["O", 0.6804, 0.3429, 0.6444], ["B", 0.2832, 0.003, 0.655], ["O", 0.4972, 0.0102, 0.9643], ["Ti", 0.5267, 0.7241, 0.7685], ["B", 0.871, 0.7119, 0.831], ["O", 0.0173, 0.9697, 0.756], ["Ti", 0.4904, 0.1529, 0.9437], ["B", 0.2508, 0.2684, 0.8591]]}, "definitions": "The barrier for holes is the channel's valence edge less the insulator's, and that for electrons is the insulator's conduction edge less the channel's. By our own rule, the glass's valence edge passes over one filled level for every 20 anions, which in oxides usually puts it 0.2 to 0.7 eV under the highest, and with nitrogen can put it further. Its conduction edge passes over up to as many empty levels that are spread over fewer than ten atoms.", "run_times": ["r²SCAN and HSE06 on the channel's crystal (8 atoms): 8 s on 16 vCPUs (Intel Xeon).", "melt, quench and vibrations of the glass with PET-MAD, 6 runs (110 atoms): 1,914 to 2,860 s each on 4 vCPUs (AMD EPYC).", "r²SCAN relaxation of the glass in the DFT code, 6 runs (110 atoms): 242 to 987 s each on 16 vCPUs (AMD EPYC, Intel Xeon).", "levels of the glass in the DFT code, once with HSE06 and twice with dielectric-dependent PBE0, 6 runs (110 atoms): 272 to 730 s each on 16 vCPUs (AMD EPYC, Intel Xeon).", "melt and quench of the insulator on the channel with PET-MAD, 10 runs (290 atoms): 755 to 3,116 s each on 16 vCPUs (AMD EPYC, Intel Xeon).", "r²SCAN relaxation of the stack in the DFT code, 10 runs (386 atoms): 198 to 792 s each on 16 vCPUs (Intel Xeon)."]}